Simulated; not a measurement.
{"formula": "Zr4NiZn3", "space_group": "P4/mmm", "property": "plasma frequency and Fermi velocity", "method": {"name": "r²SCAN", "program": "The DFT code and BoltzTraP2 26.3.1", "known_error": "In our tests on 28 metals, its plasma frequencies missed the measured ones by 13% in the median and were mostly too high, most of all in the magnets Fe and FeSn, at 1.7 and 2.6 times the measured."}, "notes": ["BoltzTraP2 interpolated the bands from 9020 irreducible k-points. The sums over the Fermi surface are at 300 K, without spin–orbit coupling. The plasma frequency is Drude's, unscreened. All electrons are taken to have one mean free path λ, which isn't calculated. Correlations that make electrons heavier are left out.", "These are the figures of the magnetic order that is given, and can change much with that order.", "The remaining notes are on the crystal's structure and ground state.", "r²SCAN can give a metal moments that are too large, or that the real one lacks, and can choose the wrong order."], "values": {"plasma_frequency_eV": 2.31, "rms_fermi_velocity_1e5_m_per_s": 2.8, "resistivity_times_mean_free_path_1e-16_ohm_m2": 27.7, "lowest_plasma_frequency_eV": 1.15, "highest_plasma_frequency_eV": 2.71, "resistivity_times_mean_free_path_along_best_axis_1e-16_ohm_m2": 20.3, "resistivity_times_mean_free_path_along_worst_axis_1e-16_ohm_m2": 102}, "structure": {"cell": {"a": 3.287, "c": 13.235}, "sites": [["Zr", "2g", 0, 0, 0.1172], ["Zr", "2g", 0, 0, 0.3724], ["Ni", "1c", 0.5, 0.5, 0], ["Zn", "1d", 0.5, 0.5, 0.5], ["Zn", "2h", 0.5, 0.5, 0.2451]], "relaxed_in": "r²SCAN", "starting_structure": "a calculated one from the Alexandria database"}, "ground_state": {"method": "r²SCAN", "program": "dft", "energy_above_hull_meV_per_atom": 50, "magnetic_order": "antiferromagnetic"}, "notes_on_the_results": {"notes": ["The plasma frequency is 2.71 eV in the ab plane and 1.15 along c, with a root mean square of 2.31. On their own k-mesh, these sums have 0.46 states per eV and atom at the Fermi level.", "The resistivity times λ is 20.3 × 10⁻¹⁶ Ω m² in the ab plane and 102 along c, with a harmonic mean of 27.7."]}, "run_times": {"this_property": ["r²SCAN single point with band energies, 35 runs (16 atoms, 338 k-points, spin-polarised): from 29 s (bands at 45 k-points) to 3.4 min (bands at 564 k-points) on 16 vCPUs, summing to 46 min.", "BoltzTraP2, band interpolation and Boltzmann transport, 5 runs (16 atoms, 24 bands): from 5 s (45 irreducible k-points) to 22 s (1,260 irreducible k-points) on 4 vCPUs (AMD EPYC), summing to 49 s.", "BoltzTraP2, band interpolation and Boltzmann transport, 2 runs (16 atoms, 24 bands): 57 s (3,280 irreducible k-points) and 7.4 min (9,020 irreducible k-points) on 32 vCPUs (AMD EPYC).", "Together these used 17 vCPU-hours."]}}